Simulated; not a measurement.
{"formula": "Cs2Mg3SnAs4", "space_group": "Cm", "property": "band gap under pressure", "method": {"name": "r²SCAN+rVV10, from cells of slightly less and more volume with the shape and atoms relaxed, at 0 K", "program": "dft", "known_error": "In our tests of r²SCAN on nine mostly stiff crystals without moments, the gap's dE/d ln V was on average 1.0 eV from the measured one and its dE/dP 7 meV per GPa, though a soft crystal's error per GPa can be many times that."}, "caution": "Some of these results are doubtful; see the notes after them.", "values": {"gap_slope_with_pressure_meV_per_GPa": 29.2, "gap_slope_with_log_volume_eV": -0.99, "least_direct_gap_slope_with_log_volume_eV": -0.99, "hydrostatic_bulk_modulus_GPa": 34.0}, "structure": {"cell": {"a": 19.225, "b": 4.409, "c": 7.654, "beta": 113.5}, "sites": [["Cs", "2a", 0, 0, 0], ["Cs", "2a", 0.4961, 0, 0.5054], ["Mg", "2a", 0.1826, 0, 0.8412], ["Mg", "2a", 0.2907, 0, 0.615], ["Mg", "2a", 0.6804, 0, 0.3628], ["Sn", "2a", 0.7994, 0, 0.1513], ["As", "2a", 0.1407, 0, 0.4767], ["As", "2a", 0.3457, 0, 0.014], ["As", "2a", 0.6509, 0, 0.9892], ["As", "2a", 0.8447, 0, 0.5215]], "relaxed_in": "r²SCAN+rVV10", "starting_structure": "a calculated one, made by putting other elements into a structure from the Materials Project or the Crystallography Open Database and relaxing it with the learned potential PET-OMat"}, "ground_state": {"method": "r²SCAN+rVV10", "program": "dft", "energy_above_hull_meV_per_atom": 3, "band_gap_eV": 0.08, "band_gap_with_spin_orbit_eV": 0.0, "magnetic_order": "none"}, "notes_on_the_results": {"notes": ["With 1% less and more volume (steps of 0.01 in ln V), and the shape and atoms relaxed, the pressure changes by +0.35 and −0.33 GPa, which is a bulk modulus of 34.0 GPa. Each 1% of volume changes a by 0.39%, b by 0.29% and c by 0.30%, and the angles too.", "The r²SCAN+rVV10 gap changes by +10 meV when squeezed and by −10 meV when stretched, so dE/d ln V is −0.99 eV and dE/dP is 29.2 meV per GPa.", "The gap stays direct, so the least direct gap has nearly the same slope.", "A slope of under 1 eV in the volume is within the method's error, so even its sign is unsure.", "Spin–orbit coupling closes the gap in r²SCAN+rVV10, so these values, which leave it out, may be far off.", "The remaining notes are on the crystal's structure and ground state.", "In r²SCAN+rVV10, a gap as narrow as this crystal's is often half the real one, or less."]}, "run_times": {"this_property": ["r²SCAN+rVV10 relaxation in a fixed cell, 7 runs (10 atoms, 405 k-points): from 20 s (3 steps) to 2.2 min (5 steps) on 16 vCPUs, summing to 9.0 min.", "r²SCAN+rVV10 single point with band energies, 3 runs (10 atoms, 135 k-points, bands at 241 k-points): 29 to 39 s each on 16 vCPUs (Intel Xeon), summing to 1.8 min.", "Together these used 2.9 vCPU-hours."]}}